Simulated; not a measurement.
{"formula": "LaCrOSe2", "space_group": "C2/m", "property": "band gap", "method": {"name": "HSE06, without phonons or spin–orbit coupling", "program": "dft", "known_error": "In our tests on 44 magnetic insulators of 3d metals, HSE06 missed the measured gap, mostly an edge of absorption, by 0.7 eV on average, and was usually too wide."}, "notes": ["Whether the gap is direct is judged in the zone of the magnetic cell, which is twice as large as the crystal's primitive cell and folds its bands.", "HSE06 can hold up moments and open a false gap in a compound that is really a metal, as many with one d electron or a mixed valence are.", "The remaining notes are on the crystal's structure and ground state.", "r²SCAN can give a metal moments that are too large, or that the real one lacks, and can choose the wrong order."], "caution": "The crystal's structure or ground state is in some doubt; see the notes after the results.", "values": {"band_gap_eV": 0.21, "gap_type": "indirect", "least_direct_gap_eV": 1.01}, "structure": {"cell": {"a": 11.832, "b": 3.889, "c": 8.331, "beta": 89.87}, "sites": [["La", "4i", 0.2279, 0, 0.3043], ["Cr", "2a", 0, 0, 0], ["Cr", "2d", 0, 0.5, 0.5], ["O", "4i", 0.3362, 0, 0.5567], ["Se", "4i", 0.0452, 0, 0.6975], ["Se", "4i", 0.3621, 0, 0.9717]], "relaxed_in": "r²SCAN", "starting_structure": "a calculated one from the Materials Project"}, "ground_state": {"method": "r²SCAN", "program": "dft", "energy_above_hull_meV_per_atom": 8, "band_gap_eV": 0.0, "magnetic_order": "antiferromagnetic", "kind_of_order_is_decided_in_this_method": false}, "notes_on_the_results": {"notes": ["The remaining notes are on the crystal's structure and ground state.", "The crystal lies 8 meV per atom above another structure of this formula, one from the Materials Project in space group Pnma.", "The magnetic order is undecided, since the lowest states are too close to rank with confidence.", "The ground state's bands, in r²SCAN, touch or overlap only slightly, and that functional can close a real gap."]}, "run_times": {"this_property": ["HSE06 single point with band energies, 2 runs (20 atoms, 48 k-points, bands at 2 k-points, spin-polarised): 97 s to 1.8 min each on 32 vCPUs (Intel Xeon).", "PBEsol+U single point, 6 runs (20 atoms, 6 k-points, spin-polarised): 9 to 20 s each on 4 vCPUs (Intel Xeon), summing to 95 s.", "PBEsol+U search for the lowest filling of the orbitals (20 atoms, 6 k-points, spin-polarised, light settings): 58 s on 4 vCPUs (Intel Xeon).", "Together these used 2.0 vCPU-hours."]}}